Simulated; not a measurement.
{"formula": "Ba3Sr4O7", "space_group": "Immm", "property": "relaxed structure and formation energy", "method": {"name": "r²SCAN", "program": "dft", "known_error": "On oxides and halides in our tests, it missed measured formation enthalpies by 0.07 eV per atom and volumes by 1% on average. Its competing phases and elements may have used one too. Put on one zero, their energies agreed within 0.13 meV per atom in nine of ten, but about one magnetic run in fifty ended in another state."}, "notes": ["A learned potential took the relaxation's first steps, and DFT finished it. No distortion of lower symmetry was looked for, except any that an order of spins or orbitals brings, so the crystal may be unstable against one.", "The hull is built from a list of measured and predicted phases of these elements, in the same method. Most of those were relaxed by a learned potential and then loosely by DFT, which in a few left the potential's cell as it was.", "A label such as Ba1 counts that element's sites, in the structure's order.", "The formation energy is relative to bcc Ba, fcc Sr (ferromagnetic in r²SCAN, unlike the real metal; the moments lower that metal by about 8 meV per Sr atom) and O₂ molecules.", "Our list of phases has no other structure of this formula, so none was compared.", "The relaxed crystal is itself among the listed phases, one from the Materials Project.", "The gap in r²SCAN is typically 20 to 30% too narrow, by our tests."], "values": {"formation_energy_eV_per_atom": -2.847, "energy_above_hull_meV_per_atom": 36, "cohesive_energy_eV_per_atom": 5.22, "band_gap_eV": 2.88, "gap_is_direct": true, "least_direct_gap_eV": 2.88, "density_g_per_cm3": 5.46, "volume_Å3_per_atom": 18.98, "magnetic_order": "none", "dimensions_of_bonding": 3, "is_polar": false, "nearest_neighbours_Å": {"Sr–O": 2.52, "Ba–O": 2.67}, "neighbours": {"Ba1 and Ba2": "6 O at 2.67 to 2.77 Å [BaO₆ octahedron, angles 85 to 92°]", "Sr1 and Sr2": "6 O at 2.52 to 2.73 Å [SrO₆ octahedron, angles 87 to 97°]", "O1 and O4": "2 Ba at 2.67 Å and 4 Sr at 2.61 to 2.73 Å", "O2": "2 Sr at 2.67 Å and 4 Ba (2 at 2.67 and 2 at 2.71 Å)", "O3": "4 Sr (2 at 2.52 and 2 at 2.68 Å) and 2 Ba at 2.77 Å"}, "shortest_distances_of_other_pairs_Å": {"Ba–Sr": 3.71, "Sr–Sr": 3.76, "Ba–Ba": 3.76}, "lowest_mixture_of_other_formulas": [{"formula": "SrO", "space_group": "Fm-3m", "share_of_atoms": 0.571, "formation_energy_eV_per_atom": -2.976, "structure_is_from": "the Materials Project"}, {"formula": "BaO", "space_group": "Fm-3m", "share_of_atoms": 0.429, "formation_energy_eV_per_atom": -2.759, "structure_is_from": "the Materials Project"}], "energy_above_that_mixture_meV_per_atom": 36}, "structure": {"cell": {"a": 3.763, "b": 5.336, "c": 26.466}, "sites": [["Ba", "2a", 0, 0, 0], ["Ba", "4i", 0, 0, 0.1451], ["Sr", "4i", 0, 0, 0.2852], ["Sr", "4i", 0, 0, 0.4282], ["O", "2d", 0.5, 0, 0.5], ["O", "4j", 0.5, 0, 0.0735], ["O", "4j", 0.5, 0, 0.2221], ["O", "4j", 0.5, 0, 0.3597]], "relaxed_in": "r²SCAN", "before_relaxation": {"source": "a calculated one from the Materials Project", "space_group": "Immm", "cell": {"a": 3.804, "b": 5.399, "c": 26.736}, "sites": [["Ba", "2a", 0, 0, 0], ["Ba", "4i", 0, 0, 0.1448], ["Sr", "4i", 0, 0, 0.2849], ["Sr", "4i", 0, 0, 0.4282], ["O", "2d", 0.5, 0, 0.5], ["O", "4j", 0.5, 0, 0.0737], ["O", "4j", 0.5, 0, 0.2224], ["O", "4j", 0.5, 0, 0.3596]]}}, "notes_on_the_results": {"notes": ["Through its 6 O, Ba1 shares edges with 4 Ba and 8 Sr, and corners with 6 Ba (Ba–O–Ba 179 to 180°). Through its 6 O, Ba2 shares edges with 3 Ba and 9 Sr, and corners with 4 Ba (Ba–O–Ba 175 to 179°) and 2 Sr. Through its 6 O, Sr1 shares edges with 5 Ba and 7 Sr, and corners with 2 Ba and 4 Sr (Sr–O–Sr 172 to 178°). Through its 6 O, Sr2 shares edges with 8 Ba and 4 Sr, and corners with 6 Sr (Sr–O–Sr 178 to 180°).", "No moments survive from a start with parallel spins.", "The band gap is direct, at the zone-boundary point k = (0.5, 0, 0.5). The conduction bands are as low at the zone-boundary point k = (0, 0, 1), to within 0.01 eV. Here k is in the reciprocal axes of the conventional cell."]}, "run_times": {"relaxation_and_ground_state": ["r²SCAN single point, 2 runs (14 atoms): 15 s (48 k-points, spin-polarised) and 15 s (160 k-points) on 4 vCPUs (AMD EPYC).", "r²SCAN relaxation (14 atoms, 48 k-points, 5 steps): 13 s on 4 vCPUs (AMD EPYC).", "r²SCAN single point with band energies (14 atoms, 48 k-points, bands at 61 k-points): 7 s on 16 vCPUs (AMD EPYC).", "r²SCAN single point with band energies (14 atoms, 48 k-points, bands at 21 k-points): 14 s on 4 vCPUs (AMD EPYC).", "Together these used 5.7 vCPU-minutes."]}}